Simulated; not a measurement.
{"formula": "K2Sb4O11", "space_group": "C2/m", "property": "relaxed structure and formation energy", "method": {"name": "r²SCAN", "program": "dft", "known_error": "On oxides and halides in our tests, it missed measured formation enthalpies by 0.07 eV per atom and volumes by 1% on average. Its competing phases and elements may have used any of our builds. Put on one zero, their energies agreed within 0.13 meV per atom in nine of ten, but about one magnetic run in fifty ended in another state."}, "notes": ["A learned potential took the relaxation's first steps, and DFT finished it. No distortion of lower symmetry was looked for, except any that an order of spins or orbitals brings, so the crystal may be unstable against one.", "The values with spin–orbit coupling rest on a further run, with no atom moved. All the others leave it out.", "The hull is built from a list of measured and predicted phases of these elements, in the same method. Most of those were relaxed by a learned potential and then loosely by DFT, which in a few left the potential's cell as it was.", "A label such as K1 counts that element's sites, in the structure's order.", "The formation energy is relative to bcc K, rhombohedral Sb and O₂ molecules.", "Our list of phases has no other structure of this formula, so none was compared.", "The gap in r²SCAN is typically 20 to 30% too narrow, by our tests."], "values": {"formation_energy_eV_per_atom": -1.667, "energy_above_hull_meV_per_atom": 0, "cohesive_energy_eV_per_atom": 4.2, "band_gap_eV": 2.84, "gap_is_direct": false, "least_direct_gap_eV": 2.88, "density_g_per_cm3": 4.65, "volume_Å3_per_atom": 15.58, "magnetic_order": "none", "formation_energy_with_spin_orbit_eV_per_atom": -1.657, "band_gap_with_spin_orbit_eV": 2.84, "least_direct_gap_with_spin_orbit_eV": 2.89, "dimensions_of_bonding": 3, "is_polar": false, "nearest_neighbours_Å": {"Sb–O": 1.91, "K–O": 2.81}, "neighbours": {"K1": "9 O at 2.92 to 3.31 Å [2 more O at 3.83 Å]", "K2": "10 O at 2.81 to 3.52 Å [1 more O at 3.80 Å]", "Sb1, Sb2 and Sb3": "6 O at 1.91 to 2.13 Å [SbO₆ octahedron, uneven bonds, angles 75 to 102°]", "O1, O6 and O8": "2 Sb at 1.98 to 2.02 Å (99 to 102° apart) and 2 K at 2.90 to 3.22 Å", "O2": "2 Sb at 1.94 Å (143° apart) and 2 K at 2.92 and 3.08 Å", "O3": "3 Sb (1 at 2.00 and 2 at 2.03 Å)", "O4": "2 Sb at 1.91 and 1.96 Å (127° apart) and 1 K at 2.81 Å", "O5": "3 Sb (1 at 1.98, 1 at 2.08 and 1 at 2.13 Å)", "O7": "2 Sb at 1.95 and 1.97 Å (133° apart) and 3 K (1 at 3.30, 1 at 3.31 and 1 at 3.52 Å)"}, "shortest_distances_of_other_pairs_Å": {"Sb–Sb": 3.02, "K–K": 3.5, "K–Sb": 3.76}, "lowest_mixture_of_other_formulas": [{"formula": "KSb5O13", "space_group": "P2_1/m", "share_of_atoms": 0.559, "formation_energy_eV_per_atom": -1.573, "structure_is_from": "the Materials Project"}, {"formula": "KSbO3", "space_group": "Pn-3", "share_of_atoms": 0.441, "formation_energy_eV_per_atom": -1.786, "structure_is_from": "the Materials Project"}], "energy_above_that_mixture_meV_per_atom": 0}, "structure": {"cell": {"a": 19.522, "b": 7.572, "c": 7.194, "beta": 94.77}, "sites": [["K", "4i", 0.0132, 0, 0.2623], ["K", "4i", 0.2424, 0, 0.0042], ["Sb", "4i", 0.4244, 0, 0.3842], ["Sb", "4i", 0.4282, 0, 0.9033], ["Sb", "8j", 0.1746, 0.2424, 0.4343], ["O", "4g", 0, 0.3282, 0], ["O", "4i", 0.1615, 0, 0.3534], ["O", "4i", 0.3331, 0, 0.4922], ["O", "4i", 0.3821, 0, 0.1346], ["O", "4i", 0.4765, 0, 0.6557], ["O", "8j", 0.0877, 0.2446, 0.5671], ["O", "8j", 0.1297, 0.3037, 0.1878], ["O", "8j", 0.2355, 0.2116, 0.6674]], "relaxed_in": "r²SCAN", "before_relaxation": {"source": "a calculated one from the Materials Project", "space_group": "C2/m", "cell": {"a": 19.487, "b": 7.571, "c": 7.185, "beta": 94.68}, "sites": [["K", "4i", 0.0122, 0, 0.2619], ["K", "4i", 0.2411, 0, 0.0036], ["Sb", "4i", 0.4245, 0, 0.3842], ["Sb", "4i", 0.428, 0, 0.9034], ["Sb", "8j", 0.1746, 0.2424, 0.4345], ["O", "4g", 0, 0.3282, 0], ["O", "4i", 0.1614, 0, 0.3533], ["O", "4i", 0.3332, 0, 0.4926], ["O", "4i", 0.3816, 0, 0.1347], ["O", "4i", 0.4762, 0, 0.6555], ["O", "8j", 0.0875, 0.2442, 0.5675], ["O", "8j", 0.1298, 0.3031, 0.1874], ["O", "8j", 0.2354, 0.2117, 0.6679]]}}, "notes_on_the_results": {"notes": ["Through its 6 O, Sb1 shares edges with 3 Sb, and corners with 3 Sb (Sb–O–Sb 125 to 130°). Through its 6 O, Sb2 shares an edge with 1 Sb, and corners with 5 Sb (Sb–O–Sb 125 to 133°). Through its 6 O, Sb3 shares edges with 2 Sb, and corners with 3 Sb (Sb–O–Sb 133 to 148°). That count leaves out K.", "The relaxed crystal is itself among the listed phases, one from the Materials Project, and the Materials Project or the COD lists a sample in its space group.", "No moments survive from a start with parallel spins.", "The band gap is indirect, from a point near k = (1, 0.3, −0.5) to Γ. The least direct gap lies at Γ. Here k is in the reciprocal axes of the conventional cell."]}, "run_times": {"relaxation_and_ground_state": ["The learned potential PET-MAD, first guess at the structure, which DFT may not use (34 atoms): 18 s on 4 vCPUs (AMD EPYC).", "r²SCAN single point, 2 runs (34 atoms): 20 s (24 k-points, spin-polarised) and 30 s (80 k-points) on 4 vCPUs.", "r²SCAN relaxation (34 atoms, 24 k-points, 5 steps): 22 s on 4 vCPUs (Intel Xeon 6975P-C).", "r²SCAN single point with band energies, 2 runs (34 atoms, 24 k-points): 12 s (bands at 22 k-points) and 15 s (bands at 65 k-points) on 16 vCPUs (AMD EPYC).", "r²SCAN single point (34 atoms, 15 k-points): 14 s on 4 vCPUs (AMD EPYC).", "r²SCAN+SOC single point with band energies (34 atoms, 15 k-points, bands at 10 k-points): 23 s on 16 vCPUs (AMD EPYC).", "Together these used 20 vCPU-minutes."]}}